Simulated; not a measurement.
{"material": "amorphous SiO₂/largely crystalline HfO₂ with an oxide layer of 50% Ge and 50% Y", "family": "dipole layers between amorphous silica and largely crystalline hafnia", "design": {"dopant": "Y", "codopant": "Ge", "share": 50}, "added_cations_1e14_per_cm2": {"Ge": 3.63, "Y": 3.63}, "method": "Learned potentials made this structure. NEP89 quenched the two films, and PET-MAD relaxed them, and then, with every mass set to 25 u, melted the middle of the stack at 5000 K, held it at 3200 K for 4.5 ps, cooled it to 1400 K in 9 ps and then to 100 K, and relaxed it. r²SCAN at 500 eV (PAW, Γ point, dipole correction) then relaxed it for up to 12 steps, towards 0.12 eV/Å. Atoms tagged 0 stayed where the potentials put them, and those tagged 2 moved as one body. The undoped stacks' and crystalline oxides' values were calculated beforehand in the DFT code, with the same PAW files. A threshold shift is the vacuum step of a blank, which is the same stack with a layer of HfO₂, less this stack's.", "check_against_measurements": "This method missed its check: for six elements, differences between mean shifts were 0.32 V off, where 0.25 was allowed and predicting no change gives 0.44. That supports a large change's direction, and not its size. The other quantities are unchecked. No measured shift was compared for Ge. Measured with Y alone, in other stacks: −0.14 V for 0.1 nm of its oxide, and −0.22 V for 0.7 nm (Zheng et al., IEEE Transactions on Electron Devices, 2022).", "limits": "There is no silicon channel, gate metal or fixed charge, and the layer was put at the interface by hand. The potentials have no explicit long-range electrostatics. PET-MAD's energies favour large dipoles more than r²SCAN's do, so it probably exaggerates differences between layers. The slab's free faces can set its gap. The melt's height is fixed by an assumed volume for each oxide, which the added thickness mostly repeats.", "note": "This is one small glass. Its step scatters from glass to glass by 0.6 to 1.2 V, depending on the layer, so only the mean of many is a prediction. A state's shares are as the DFT code divides it among the atoms, and another division would give other shares.", "zero_of_the_shifts": "The blank only adds HfO₂ to HfO₂, which should shift nothing, yet its vacuum step lies 0.26 ± 0.05 V from that of the stack with no layer, for an unknown cause. So the zero of these shifts is unsure by about that much, and those from the blank were mostly more negative than the measured ones. This layer's mean shift is negative from the blank and positive from the stack with no layer, so the calculation doesn't show which way it moves a threshold.", "threshold_shift_of_all_cells_V": {"mean": -0.162, "standard_error": 0.073, "cells": 127, "mean_from_the_stack_with_no_layer": 0.098}, "r2SCAN": {"vacuum_step_hafnia_less_silica_eV": -1.347, "slab_gap_eV": 3.72, "highest_filled_state_shares": {"Si": 0.0, "O": 0.95, "Hf": 0.05, "Y": 0.0, "Ge": 0.0}, "lowest_empty_state_shares": {"Si": 0.0, "O": 0.49, "Hf": 0.41, "Y": 0.05, "Ge": 0.05}, "threshold_shift_V": -0.133, "largest_force_left_eV_per_angstrom": 0.094, "dopants": {"Ge": {"effective_coordination_number": 4.57, "oxygen_bond_angstrom": 1.813, "share_of_its_oxygens_on_Si": 0.06, "share_of_its_oxygens_on_Hf": 0.82}, "Y": {"effective_coordination_number": 5.29, "oxygen_bond_angstrom": 2.288, "share_of_its_oxygens_on_Si": 0.27, "share_of_its_oxygens_on_Hf": 0.64}}, "Si_O_Si_bridges": 45, "oxygens_on_one_Si": 6, "O_O_bonds": 0}, "structure_from_the_learned_potentials": {"cell_angstrom": [10.5, 10.5, 29.0], "elements": "Si O Si O O O O O O Si O O Si O O O Si O O O Si O O O Si O O O O O Si O Si Si Si Si Si Si O O O O O Si Si O O O Si O O Si O Si Si O O Si O Si O O O O Si O O O O O Si O O Hf O O O O O O O O Hf Hf O Hf O O Hf O O O O O O O O O Hf Hf Hf Hf Hf Hf Hf O Hf O O O O O Hf Hf Hf Hf O O O Hf O O O Hf O O O Hf O O O O O Hf Hf O O O O Hf O Hf O O O O Y Ge O O O O O Y Ge Y O O O O O O Ge Ge O Y", "tags": "0010100110000100011111110000010100001110001101101101011001100100011011102112212211121121212121122212121112211112112122112222112222121221121212211111111111111111111111", "positions_angstrom": [[4.132, 8.754, 5.865], [2.688, 8.373, 5.163], [8.803, 0.164, 12.892], [7.721, 10.191, 6.226], [8.246, 9.146, 12.72], [3.812, 10.216, 6.473], [1.936, 1.716, 5.983], [3.875, 3.244, 9.993], [4.362, 9.018, 12.049], [5.612, 3.394, 6.577], [0.353, 2.418, 8.073], [10.269, 0.332, 6.579], [8.254, 7.881, 8.4], [9.49, 2.849, 10.25], [8.756, 3.938, 7.835], [3.432, 5.638, 8.283], [9.342, 2.672, 8.666], [1.626, 1.502, 10.405], [2.02, 7.599, 12.063], [6.358, 2.63, 10.611], [3.597, 7.579, 11.61], [5.99, 5.194, 10.266], [8.638, 5.22, 10.404], [1.202, 6.66, 9.804], [0.407, 1.832, 6.535], [3.043, 1.366, 8.252], [9.001, 9.326, 8.383], [4.945, 4.82, 6.153], [0.233, 7.231, 5.484], [10.12, 0.513, 11.998], [9.237, 6.753, 5.923], [3.582, 7.574, 9.968], [8.638, 3.799, 6.208], [2.546, 6.866, 8.908], [3.883, 5.871, 6.728], [1.753, 7.31, 6.01], [0.86, 7.792, 10.923], [6.904, 2.516, 12.141], [4.064, 0.819, 10.842], [9.83, 2.774, 5.707], [2.514, 5.866, 5.833], [5.71, 3.415, 8.181], [10.475, 4.558, 12.235], [1.03, 0.232, 11.241], [7.04, 8.724, 6.007], [5.756, 2.725, 13.222], [0.93, 9.346, 10.379], [8.46, 1.379, 8.188], [5.461, 3.685, 9.766], [8.053, 3.629, 12.323], [4.424, 7.41, 6.753], [8.853, 7.628, 12.664], [5.634, 8.903, 5.203], [7.323, 6.086, 10.677], [9.276, 4.057, 11.332], [9.16, 6.843, 7.546], [8.917, 5.226, 5.495], [3.151, 1.771, 9.836], [7.592, 7.409, 9.783], [3.354, 1.25, 6.684], [6.888, 8.104, 7.528], [9.862, 7.562, 11.41], [7.098, 3.296, 5.911], [4.581, 2.198, 6.172], [8.854, 0.055, 7.338], [2.137, 10.438, 12.379], [10.072, 4.845, 16.69], [1.863, 7.658, 7.63], [7.463, 6.747, 12.239], [4.48, 6.59, 12.479], [3.734, 0.029, 12.224], [8.114, 7.74, 5.26], [8.998, 1.456, 23.783], [4.962, 2.011, 14.896], [3.789, 5.536, 17.752], [6.189, 1.454, 23.833], [8.999, 4.959, 23.78], [10.199, 9.276, 18.419], [1.259, 3.205, 22.021], [3.755, 8.455, 23.784], [2.176, 0.097, 17.71], [9.267, 2.93, 14.694], [1.596, 8.697, 18.326], [10.294, 10.203, 23.41], [7.886, 10.329, 17.802], [3.633, 3.32, 19.791], [3.75, 1.461, 23.779], [1.362, 6.519, 18.286], [7.627, 1.456, 22.31], [7.633, 1.397, 20.134], [3.79, 6.704, 21.824], [2.008, 5.444, 15.491], [9.005, 8.457, 23.783], [5.462, 6.431, 15.786], [5.092, 3.135, 18.488], [3.746, 4.959, 23.784], [6.188, 4.954, 23.834], [3.784, 3.212, 21.824], [5.296, 4.587, 16.957], [5.044, 6.706, 23.41], [2.907, 10.277, 15.725], [2.378, 4.957, 22.308], [8.924, 3.079, 19.763], [7.492, 6.653, 19.269], [3.636, 6.769, 19.537], [6.51, 3.206, 22.02], [10.296, 6.706, 23.405], [7.958, 4.882, 20.124], [7.846, 8.463, 20.134], [10.174, 1.299, 19.614], [10.347, 1.66, 16.762], [9.036, 3.204, 21.826], [3.206, 7.041, 16.211], [8.376, 3.728, 16.249], [7.626, 4.956, 22.309], [1.096, 1.714, 18.319], [9.038, 10.204, 21.826], [0.94, 4.956, 23.831], [8.025, 5.386, 15.108], [8.809, 10.185, 19.61], [0.939, 1.455, 23.837], [6.196, 8.457, 23.835], [6.513, 10.205, 22.018], [5.039, 3.206, 23.408], [1.169, 3.137, 14.563], [1.209, 0.302, 14.889], [6.514, 6.707, 22.023], [5.046, 10.204, 23.408], [1.263, 10.206, 22.021], [3.789, 10.202, 21.827], [5.081, 0.496, 16.283], [9.039, 6.707, 21.823], [2.727, 4.999, 20.162], [2.382, 8.457, 22.31], [2.375, 1.456, 22.31], [8.111, 2.806, 18.003], [3.603, 8.056, 17.906], [1.265, 6.708, 22.016], [7.102, 5.285, 17.481], [10.29, 3.204, 23.41], [2.486, 1.799, 19.911], [7.631, 8.456, 22.311], [0.946, 8.454, 23.833], [2.41, 8.313, 20.146], [0.213, 3.807, 19.137], [4.236, 0.484, 13.694], [10.415, 5.158, 14.277], [0.814, 4.931, 17.904], [9.187, 0.346, 14.488], [1.661, 8.425, 16.283], [5.594, 6.688, 19.445], [9.665, 7.217, 13.971], [4.199, 3.976, 15.326], [9.054, 9.261, 16.304], [0.058, 1.663, 14.995], [6.386, 1.363, 17.838], [7.566, 1.051, 12.392], [6.433, 2.888, 16.096], [2.025, 3.57, 17.487], [8.237, 7.435, 17.465], [3.077, 1.899, 15.776], [7.343, 8.228, 15.192], [7.305, 6.678, 16.094], [2.462, 3.637, 15.65], [3.866, 8.521, 14.998], [5.6, 7.917, 13.772]]}, "structure_after_r2SCAN": {"cell_angstrom": [10.5, 10.5, 29.0], "elements": "Si O Si O O O O O O Si O O Si O O O Si O O O Si O O O Si O O O O O Si O Si Si Si Si Si Si O O O O O Si Si O O O Si O O Si O Si Si O O Si O Si O O O O Si O O O O O Si O O Hf O O O O O O O O Hf Hf O Hf O O Hf O O O O O O O O O Hf Hf Hf Hf Hf Hf Hf O Hf O O O O O Hf Hf Hf Hf O O O Hf O O O Hf O O O Hf O O O O O Hf Hf O O O O Hf O Hf O O O O Y Ge O O O O O Y Ge Y O O O O O O Ge Ge O Y", "tags": "0010100110000100011111110000010100001110001101101101011001100100011011102112212211121121212121122212121112211112112122112222112222121221121212211111111111111111111111", "positions_angstrom": [[4.132, 8.754, 5.865], [2.688, 8.373, 5.163], [8.776, 0.043, 12.824], [7.721, 10.191, 6.226], [8.215, 9.028, 12.664], [3.812, 10.216, 6.473], [1.936, 1.716, 5.983], [3.867, 3.195, 10.012], [4.367, 8.928, 12.012], [5.612, 3.394, 6.577], [0.353, 2.418, 8.073], [10.269, 0.332, 6.579], [8.254, 7.881, 8.4], [9.486, 2.796, 10.249], [8.756, 3.938, 7.835], [3.432, 5.638, 8.283], [9.342, 2.672, 8.666], [1.608, 1.425, 10.382], [2.013, 7.535, 12.042], [6.356, 2.564, 10.568], [3.584, 7.51, 11.58], [5.974, 5.148, 10.258], [8.616, 5.145, 10.394], [1.211, 6.584, 9.79], [0.407, 1.832, 6.535], [3.043, 1.366, 8.252], [9.001, 9.326, 8.383], [4.945, 4.82, 6.153], [0.233, 7.231, 5.484], [10.096, 0.407, 11.942], [9.237, 6.753, 5.923], [3.571, 7.587, 9.947], [8.638, 3.799, 6.208], [2.546, 6.866, 8.908], [3.883, 5.871, 6.728], [1.753, 7.31, 6.01], [0.846, 7.707, 10.907], [6.884, 2.411, 12.098], [4.046, 0.749, 10.818], [9.83, 2.774, 5.707], [2.514, 5.866, 5.833], [5.71, 3.415, 8.181], [10.438, 4.496, 12.228], [1.002, 0.135, 11.179], [7.04, 8.724, 6.007], [5.716, 2.574, 13.164], [0.89, 9.247, 10.323], [8.46, 1.379, 8.188], [5.448, 3.64, 9.763], [8.025, 3.528, 12.313], [4.424, 7.41, 6.753], [8.843, 7.518, 12.663], [5.634, 8.903, 5.203], [7.313, 6.027, 10.65], [9.242, 3.986, 11.334], [9.16, 6.843, 7.546], [8.917, 5.226, 5.495], [3.138, 1.727, 9.836], [7.6, 7.361, 9.773], [3.354, 1.25, 6.684], [6.888, 8.104, 7.528], [9.866, 7.451, 11.419], [7.098, 3.296, 5.911], [4.581, 2.198, 6.172], [8.854, 0.055, 7.338], [2.109, 10.308, 12.303], [10.052, 4.626, 16.642], [1.863, 7.658, 7.63], [7.454, 6.648, 12.224], [4.463, 6.485, 12.408], [3.702, -0.08, 12.17], [8.114, 7.74, 5.26], [8.958, 1.181, 23.664], [4.924, 1.846, 14.837], [3.751, 5.306, 17.661], [6.149, 1.179, 23.714], [8.959, 4.684, 23.662], [10.173, 9.028, 18.299], [1.219, 2.93, 21.903], [3.714, 8.18, 23.665], [2.134, -0.146, 17.619], [9.261, 2.742, 14.602], [1.573, 8.454, 18.223], [10.253, 9.928, 23.291], [7.884, 10.1, 17.67], [3.589, 3.059, 19.673], [3.709, 1.186, 23.66], [1.325, 6.284, 18.25], [7.586, 1.181, 22.191], [7.584, 1.125, 20.014], [3.75, 6.429, 21.705], [1.988, 5.245, 15.438], [8.965, 8.182, 23.665], [5.45, 6.22, 15.723], [5.084, 2.905, 18.413], [3.706, 4.684, 23.666], [6.148, 4.679, 23.716], [3.744, 2.937, 21.705], [5.277, 4.369, 16.904], [5.003, 6.43, 23.291], [2.885, 10.08, 15.637], [2.338, 4.682, 22.189], [8.866, 2.816, 19.652], [7.461, 6.396, 19.177], [3.599, 6.519, 19.443], [6.469, 2.931, 21.902], [10.256, 6.43, 23.287], [7.883, 4.604, 20.017], [7.806, 8.209, 20.022], [10.123, 1.05, 19.499], [10.348, 1.457, 16.667], [8.995, 2.929, 21.708], [3.221, 6.834, 16.111], [8.35, 3.518, 16.149], [7.586, 4.681, 22.191], [1.06, 1.468, 18.235], [8.998, 9.929, 21.707], [0.899, 4.681, 23.712], [8.04, 5.202, 15.029], [8.776, 9.921, 19.484], [0.899, 1.179, 23.718], [6.155, 8.182, 23.717], [6.472, 9.93, 21.899], [4.998, 2.931, 23.289], [1.159, 2.946, 14.496], [1.192, 0.103, 14.796], [6.474, 6.432, 21.904], [5.006, 9.929, 23.289], [1.222, 9.931, 21.903], [3.749, 9.927, 21.708], [5.067, 0.3, 16.172], [8.999, 6.432, 21.705], [2.697, 4.734, 20.057], [2.341, 8.182, 22.191], [2.335, 1.181, 22.192], [8.103, 2.555, 17.878], [3.581, 7.822, 17.817], [1.225, 6.432, 21.897], [7.1, 5.044, 17.391], [10.249, 2.929, 23.291], [2.448, 1.536, 19.817], [7.59, 8.181, 22.192], [0.906, 8.179, 23.714], [2.375, 8.062, 20.045], [0.162, 3.566, 19.084], [4.169, 0.345, 13.65], [10.413, 5.03, 14.27], [0.779, 4.694, 17.871], [9.167, 0.174, 14.418], [1.655, 8.179, 16.187], [5.564, 6.441, 19.322], [9.653, 7.124, 13.981], [4.163, 3.792, 15.278], [9.062, 9.022, 16.186], [0.051, 1.474, 14.904], [6.375, 1.119, 17.744], [7.546, 0.938, 12.325], [6.412, 2.696, 16.006], [1.993, 3.347, 17.447], [8.197, 7.22, 17.383], [3.052, 1.703, 15.755], [7.322, 8.018, 15.112], [7.275, 6.468, 16.014], [2.429, 3.439, 15.608], [3.876, 8.341, 14.918], [5.607, 7.776, 13.701]]}, "run_times": ["melt and quench of 2 cells with the learned potential PET-MAD, 64 runs (166 atoms): 2,985 to 5,822 s each on 4 vCPUs (AMD EPYC, Intel Xeon).", "r²SCAN relaxation, 128 runs (166 atoms): 103 to 894 s each on 16 vCPUs (AMD EPYC, Intel Xeon).", "HSE06 single point, 4 runs (166 atoms): 470 to 863 s each on 16 vCPUs (AMD EPYC, Intel Xeon)."]}